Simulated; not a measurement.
{"formula": "Y4CTe3", "space_group": "Cmmm", "property": "Bader charges", "method": {"name": "r²SCAN+rVV10, with Bader's analysis of the density", "program": "our DFT code", "known_error": "In our tests on over 100 crystals, our DFT code's and VASP's mean charges of an element differed by 0.01 e in the median, and by about 0.3 e at most, in perchlorates, where our DFT code's match a calculation with all the electrons."}, "notes": ["Sites are numbered by element in the order of the structure's list, and are given only where an element's atoms differ by 0.05 e or more.", "A Bader charge is not an oxidation state: in a salt it's usually smaller, and in an alloy it also counts how the atoms share the space.", "Our own script averages the atoms' charges, and gives any maximum of the density on a bond between two like atoms of a non-metal or metalloid to those atoms.", "Electrons between the atoms, as in an electride, count as an atom's unless the density has a maximum there.", "The values leave out spin–orbit coupling."], "values": {"mean_charges_e": {"Y": 1.69, "C": -2.44, "Te": -1.44}, "charges_of_unlike_sites_e": {"Y1": 1.72, "Y2": 1.66, "Te1": -1.35, "Te2": -1.49}, "mean_basin_volumes_Å3": {"Y": 16.4, "C": 24.0, "Te": 39.4}}, "structure": {"cell": {"a": 8.534, "b": 11.957, "c": 4.068}, "sites": [["Y", "4g", 0.3006, 0, 0], ["Y", "4j", 0, 0.2915, 0.5], ["C", "2c", 0.5, 0, 0.5], ["Te", "2d", 0, 0, 0.5], ["Te", "4e", 0.25, 0.25, 0]], "relaxed_in": "r²SCAN+rVV10", "starting_structure": "a calculated one from the Alexandria database"}, "ground_state": {"method": "r²SCAN+rVV10", "program": "our DFT code", "energy_above_hull_meV_per_atom": 33, "magnetic_order": "none"}, "run_times": {"this_property": ["Our DFT code, r²SCAN+rVV10 single point with Bader charges (8 atoms, 432 k-points): 11 s on 16 vCPUs (AMD EPYC)."]}}